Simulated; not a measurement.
{"formula": "KPt2S3", "space_group": "R-3m", "property": "dielectric response", "method": {"name": "r²SCAN perturbation theory, at 0 K", "program": "dft", "known_error": "In our tests against measurements, in r²SCAN, electronic permittivities over 5, in transition metals' compounds, were typically 16% too high (12 crystals), and static ones under 20 in those compounds were 13% off (10, mostly measured at room temperature)."}, "notes": ["In our tests on crystals that have gaps under 1.5 eV and no Pb or Bi, the electronic permittivity was up to 40% off.", "The indices and the reflectance, at normal incidence, hold well below the gap and above the vibrations, and the polarisability is by Clausius and Mossotti's relation. A single permittivity is a mean over directions, and the single index and the reflectance follow from the mean electronic permittivity. The principal indices are listed lowest first, and the birefringence is their spread.", "Tensors have x along a and y in the plane of a and b, and a Born tensor is that of the atom at its site's listed position, with a row for each direction of the field. An element's sites are numbered in the structure's order.", "The listed frequencies are harmonic, at Γ and transverse, with each degenerate set given once. Stability away from Γ wasn't calculated.", "The values leave out spin–orbit coupling.", "The remaining notes are on the crystal's structure and ground state.", "The gap in r²SCAN is typically 20 to 30% too narrow, by our tests."], "caution": "Some of these results are doubtful; see the notes after them.", "values": {"static_permittivity": 10.6, "electronic_permittivity": 7.54, "ionic_permittivity": 3.06, "refractive_index": 2.75, "principal_refractive_indices": [1.923, 3.075, 3.075], "birefringence": 1.152, "reflectance_below_the_gap": 0.217, "electronic_polarisability_Å3_per_formula_unit": 22.8, "static_permittivity_tensor": [[13.2, 0, 0], [0, 13.2, 0], [0, 0, 5.37]], "electronic_permittivity_tensor": [[9.45, 0, 0], [0, 9.45, 0], [0, 0, 3.7]], "born_charges_e": [{"site": "K", "mean": 1.31, "tensor": [[1.12, 0, 0], [0, 1.12, 0], [0, 0, 1.7]]}, {"site": "Pt1", "mean": 1.93, "tensor": [[3.0, 0, 0], [0, 3.0, 0], [0, 0, -0.21]]}, {"site": "Pt2", "mean": 0.31, "tensor": [[1.53, 0, 0], [0, -0.33, -0.83], [0, -0.61, -0.27]]}, {"site": "S", "mean": -0.91, "tensor": [[-1.33, 0.27, -0.03], [0.27, -1.02, 0.02], [0.09, -0.05, -0.39]]}], "infrared_active_frequencies_cm-1": [50, 94, 103, 107, 133, 142, 192, 295, 304, 322, 326, 331], "permittivity_that_each_adds": [1.64, 0.43, 0.07, 0.04, 0.39, 0.08, 0.01, 0.0, 0.02, 0.35, 0.0, 0.02], "other_optical_frequencies_cm-1": [86, 124, 124, 275, 297, 298, 322, 323, 350, 353], "highest_polar_longitudinal_frequency_cm-1": 334}, "structure": {"cell": {"a": 7.087, "c": 19.208}, "sites": [["K", "6c", 0, 0, 0.194], ["Pt", "3a", 0, 0, 0], ["Pt", "9e", 0.5, 0, 0], ["S", "18h", 0.1704, 0.8296, 0.0613]], "relaxed_in": "r²SCAN", "starting_structure": "a measured one from the Crystallography Open Database"}, "ground_state": {"method": "r²SCAN", "program": "dft", "energy_above_hull_meV_per_atom": 0, "magnetic_order": "none"}, "notes_on_the_results": {"notes": ["The k-mesh may be coarse for the vibrations. It wasn't refined further, since a small error in their forces would change the static permittivity by under 4%.", "The least direct gap is only 1.42 eV in r²SCAN, whose gaps are usually too narrow, so the electronic permittivity and the figures that grow with it may be too large. In our tests r²SCAN's ε∞ was 7% above measurement in GaAs, but 29% in Cu₂O, whose band edge has d states.", "Of the 3.06 that the ions add to the mean permittivity, 1.64 comes from the vibration at 50 cm⁻¹ (kinetic energy 68% K and 28% Pt), 0.43 from that at 94 cm⁻¹ (70% Pt and 25% K) and 0.39 from that at 133 cm⁻¹ (74% K and 25% Pt). The polar vibrations' mean frequency, weighted by what each adds and taken over inverse squares, is 64 cm⁻¹.", "The lowest optical vibration's kinetic energy is 68% K and 28% Pt, and the highest one's 100% S.", "The structure's symmetry forbids piezoelectricity."]}, "run_times": {"this_property": ["r²SCAN DFPT Γ-point phonons, permittivity and Born charges with their ground state (12 atoms, 108 k-points, further k-points of its own for the field's response): 56 s on 16 vCPUs (AMD EPYC)."]}}